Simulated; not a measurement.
{"formula": "La7TcCl12", "space_group": "R-3", "property": "a calculation that gave no result", "of": {"calculation": "a fit to the energies of spin orders", "settings": {"transition": "Curie"}}, "method": {"name": "a fit to the energies of spin orders, for the crystal as relaxed in r²SCAN+rVV10", "program": "The DFT code for the ground state"}, "notes": ["The remaining notes are on the crystal's structure and ground state.", "r²SCAN+rVV10 can choose the wrong magnetic order, or give one to a crystal that really has none."], "caution": "The crystal's structure or ground state is in some doubt; see the notes after the results.", "structure": {"cell": {"a": 15.025, "c": 9.96}, "sites": [["La", "3a", 0, 0, 0], ["La", "18f", 0.0336, 0.1666, 0.3379], ["Tc", "3b", 0, 0, 0.5], ["Cl", "18f", 0.0261, 0.5718, 0.1639], ["Cl", "18f", 0.0387, 0.1771, 0.8472]], "relaxed_in": "r²SCAN+rVV10", "starting_structure": "a calculated one from the Alexandria database"}, "ground_state": {"method": "r²SCAN+rVV10", "program": "dft", "energy_above_hull_meV_per_atom": 56, "magnetic_order": "ferromagnetic", "kind_of_order_is_decided_in_this_method": false}, "notes_on_the_results": {"notes": ["The calculation in r²SCAN+rVV10 gave no ordering temperature. The couplings were to be fitted to the energies of collinear orders. 12 runs were made, in cells of up to 40 atoms, of which 11 are left out, for moments that changed their sizes or directions. The k-meshes have 28 points. That leaves too few to fix the couplings, so there are no values. Spins that turn over or change size with their order don't follow a Heisenberg model.", "The remaining notes are on the crystal's structure and ground state.", "The magnetic order is undecided, since a rougher run with opposed spins, which are slight within the atomic spheres, ended near or below parallel spins and wasn't followed up.", "In r²SCAN+rVV10, a gap as narrow as this crystal's is often half the real one, or less."]}, "run_times": {"this_calculation": ["r²SCAN+rVV10 single point, 12 runs (spin-polarised): from 17 s (20 atoms, 28 k-points) to 3.1 min (40 atoms, 3×3×3 k-mesh) on 16 vCPUs, summing to 10 min."]}}